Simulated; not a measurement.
{"formula": "CsBrF6", "space_group": "R-3", "property": "orbital make-up of the electronic states", "method": {"name": "r²SCAN, with Löwdin's projections of the states", "program": "our DFT code", "known_error": "In our tests on 61 crystals, our DFT code and VASP agreed within 0.05 eV on a centre and 1 point on a share nine times in ten, but another choice of orbitals often changes a share by 10 to 60% of itself, and typically moves a centre by 0.1 eV, or by 0.3 for an early metal's d and 0.7 for a metal's p."}, "notes": ["Our DFT code projects the states on free atoms' orbitals, made orthogonal by Löwdin's method, and our own script averages over energy, so counts and shares are approximate.", "A shell's centre is the mean energy of the middle 80% of its filled states, over all its element's atoms, and its marks are the means around their 10% and 90% points. Its count includes its share of the bonds, so a formally empty shell has one too.", "What a shell has below the lowest energy that is counted, as in the 2s bands of N, O and F, is left out, so its count can be short.", "Energies are from the valence-band top, and states are counted down to −12 eV, or −17 for Cs 5p. A shell may have gaps between its marks, so its centre is a mean and needn't be a level. Weight in a distant band can pull a mark far out, and the centre too.", "The shares of the highest filled and the lowest empty state are means over any states that are degenerate with them. Those within 0.3 eV can differ, since a flatter band nearby can outweigh that state.", "The rest of the states lies in shells that aren't named, such as most elements' outer s, or in no orbital, as between the atoms. Most metals' empty p shells aren't projected on, so their neighbours' counts and shares take in part of that weight.", "The empty d shell of Cs isn't projected on, so the other atoms' shares take in part of that weight.", "These states are calculated without spin–orbit coupling, which would split Br 4p and Cs 5p.", "The remaining notes are on the crystal's structure and ground state.", "The gap of a halide in r²SCAN is typically 25 to 35% too narrow, by our tests."], "structure": {"cell": {"a": 7.886, "c": 8.006}, "sites": [["Cs", "3a", 0, 0, 0], ["Br", "3b", 0, 0, 0.5], ["F", "18f", 0.0521, 0.2139, 0.6377]], "relaxed_in": "r²SCAN", "starting_structure": "a measured one from the Crystallography Open Database"}, "values": {"filled_shells": {"Cs 5p": {"electrons_per_atom": 6.0, "centre_eV": -4.7, "lower_mark_eV": -4.9, "upper_mark_eV": -3.4}, "Br 4p": {"electrons_per_atom": 2.2, "centre_eV": -7.05, "lower_mark_eV": -7.1, "upper_mark_eV": -7.0}, "F 2p": {"electrons_per_atom": 5.4, "centre_eV": -2.6, "lower_mark_eV": -5.5, "upper_mark_eV": -1.4}}, "shares_within_0.3_eV_of_the_valence_band_top_percent": {"F 2p": 81, "the rest": 19}, "shares_within_0.3_eV_of_the_conduction_band_bottom_percent": {"Br 4p": 52, "F 2p": 42, "the rest": 6}, "shares_of_the_highest_filled_state_percent": {"F 2p": 81, "the rest": 19}, "shares_of_the_lowest_empty_state_percent": {"Br 4p": 52, "F 2p": 42, "the rest": 7}}, "ground_state": {"method": "r²SCAN", "program": "our DFT code", "energy_above_hull_meV_per_atom": 0, "magnetic_order": "none"}, "notes_on_the_results": {"notes": ["The highest energy at which Cs 5p holds most of the states is −4.51 eV, and the next band begins 0.90 eV above that."]}, "run_times": {"this_property": ["Our DFT code, r²SCAN single point with density of states (8 atoms, 5×5×5 k-mesh, 11×11×11 k-mesh for the density of states): 8 s on 16 vCPUs (AMD EPYC)."]}}